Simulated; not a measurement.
{"formula": "Na2Sn(OH)6", "space_group": "R-3", "property": "refractive index and optical absorption", "method": {"name": "r²SCAN+rVV10 by independent particles, moved to HSE06's gap, without excitons, local fields, phonons or spin–orbit coupling", "program": "dft", "known_error": "In our tests on 54 crystals with direct gaps over 1.2 eV, it missed the refractive index measured below the gap by 3% on average, while Abbe numbers were about a quarter too high, and absorption near the edge was often only half the measured."}, "notes": ["Local fields would lower the index and the absorption most for light polarised perpendicular to its layers. In our tests on four layered semiconductors, that index less the one within the layers was 0.2 to 0.6 too high, so a large birefringence may be half the real one, and a small one many times too small or of the wrong sign.", "The remaining notes are on the crystal's structure and ground state.", "A real form can lie above another if it is made at high pressure or temperature. DFT can also misrank two forms, as r²SCAN puts rutile above anatase, and hcp Co above bcc.", "The gap in r²SCAN+rVV10 is typically 20 to 30% too narrow, by our tests."], "caution": "The crystal's structure or ground state is in some doubt; see the notes after the results.", "values": {"refractive_index_at_long_wavelengths": 1.58, "electronic_permittivity": 2.49, "refractive_index_at_589_nm": 1.59, "refractive_index_at_589_nm_by_polarisation": {"across c": 1.6, "along c": 1.59}, "birefringence_at_long_wavelengths": 0.005, "birefringence_at_589_nm": 0.011, "abbe_number": 55, "onset_of_direct_absorption_at_1_per_μm_eV": 5.62, "onset_above_band_gap_eV": 0.17, "onset_of_direct_absorption_at_10_per_μm_eV": 6.41, "direct_absorption_at_589_nm_per_μm": 0, "efficiency_of_an_ideal_solar_cell_0.5_μm_thick_by_direct_absorption_percent": 0.0}, "measured": ["Measured: refractive index 1.582 (at 589 nm, greatest principal value).", "Measured: refractive index 1.568 (hexagonal, single crystal, at 589 nm, in the basal plane).", "Measured: refractive index 1.582 (hexagonal, single crystal, at 589 nm, along c).", "Measured: refractive index 1.568 (at 589 nm, middle principal value)."], "structure": {"cell": {"a": 5.875, "c": 13.922}, "sites": [["Na", "6c", 0, 0, 0.333], ["Sn", "3a", 0, 0, 0], ["O", "18f", 0.0373, 0.3724, 0.7479], ["H", "18f", 0.0937, 0.7057, 0.519]], "relaxed_in": "r²SCAN+rVV10", "starting_structure": "a calculated one from the Materials Project"}, "ground_state": {"method": "r²SCAN+rVV10", "program": "dft", "energy_above_hull_meV_per_atom": 8, "magnetic_order": "none"}, "notes_on_the_results": {"notes": ["Every transition is moved up by 1.23 eV, which makes the least direct gap 5.62 eV, as in HSE06. The band gap in HSE06 is 5.45 eV, and without phonons nothing is absorbed between the two.", "The transition across r²SCAN+rVV10's least direct gap, at Γ, is allowed: its Kane energy 2|p|²/m is 4.37 eV, as a mean over polarisations (6.5 across c and 0.00 along c). That is summed over the 2 transitions within about 0.03 eV of the lowest.", "Some polarisation reaches 1 per μm at 5.62 eV, and at 6.37 eV all of them do, a spread of 0.75 eV. By axis, it is first reached at 5.62 eV across c and 6.37 eV along c.", "Up to 13 eV, the mean ε₂, smoothed by 0.1 eV, has peaks of 2.2 at 9.5 eV and 2.4 at 11.6 eV.", "The onsets share the error of HSE06's gap. In our tests on crystals other than halides to which it gave 4 to 6 eV, HSE06 missed 14 measured band gaps by 0.4 eV on average, nearly always too narrow, and 28 edges of absorption by as much, either way.", "The remaining notes are on the crystal's structure and ground state.", "The crystal's relaxation moved far from the starting structure.", "The crystal lies 8 meV per atom above another structure of this formula, one from OQMD in space group P-3."]}, "run_times": {"this_property": ["HSE06 single point with band energies (15 atoms, 50 k-points, bands at 2 k-points): 13 s on 16 vCPUs (AMD EPYC).", "r²SCAN+rVV10 single point with independent-particle optics (15 atoms, 5×5×5 k-mesh, 73 bands, k·p interpolation between the k-points): 24 s on 4 vCPUs (AMD EPYC).", "r²SCAN+rVV10 single point with independent-particle optics (15 atoms, 5×5×5 k-mesh, 1 k-point for the optics, 23 empty bands): 12 s on 4 vCPUs (AMD EPYC).", "Together these used 5.9 vCPU-minutes."]}}